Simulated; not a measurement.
{"formula": "Mg3RhPd2", "space_group": "P4/mmm", "property": "electric field gradients and quadrupole couplings", "method": {"name": "r²SCAN", "program": "our DFT code", "known_error": "In our tests on 74 crystals, 83 quadrupole couplings of various elements lay typically 10% from the measured ones, and within 25% four times in five, though small ones can be far off."}, "notes": ["The gradients are for atoms at rest. Vzz is the tensor's principal value of largest size. A coupling is the size of eQVzz/h, for the isotope's tabulated quadrupole moment Q (Stone, IAEA, INDC(NDS)-0833, 2021). A site's number counts its element's sites in the structure's order.", "The gradient at Pd is what is left of large parts that cancel. In our repeats of gradients over 0.3 × 10²¹ V/m² that passed our other checks, our DFT code's and VASP's sizes differed by over a quarter at 3 of 36 sites of Pd and 12 of 55 of Pt."], "caution": "Some of these results are doubtful; see the notes after them.", "values": {"sites": {"Mg1": {"Vzz_1e21_V_per_m2": 0.3, "asymmetry": 0.0, "Vzz_axis": "along c", "isotope": "25Mg", "quadrupole_coupling_size_MHz": 1.43, "highest_NQR_line_MHz": 0.429}, "Mg2": {"Vzz_1e21_V_per_m2": 0.18, "asymmetry": 0.0, "Vzz_axis": "along c (towards a neighbouring Mg)", "isotope": "25Mg", "quadrupole_coupling_size_MHz": 0.869, "highest_NQR_line_MHz": 0.261}, "Rh": {"Vzz_1e21_V_per_m2": 2.37, "asymmetry": 0.0}, "Pd": {"Vzz_1e21_V_per_m2": -2.73, "asymmetry": 0.0, "isotope": "105Pd", "quadrupole_coupling_size_MHz": 43.5, "highest_NQR_line_MHz": 13.1}}}, "structure": {"cell": {"a": 3.145, "c": 9.285}, "sites": [["Mg", "1a", 0, 0, 0], ["Mg", "2g", 0, 0, 0.3412], ["Rh", "1d", 0.5, 0.5, 0.5], ["Pd", "2h", 0.5, 0.5, 0.1678]], "relaxed_in": "r²SCAN", "starting_structure": "a calculated one from the Alexandria database"}, "ground_state": {"method": "r²SCAN", "program": "our DFT code", "energy_above_hull_meV_per_atom": 9, "magnetic_order": "none"}, "notes_on_the_results": {"notes": ["At Rh and Pd, a coarser mesh of k-points may change the gradient by up to a quarter, or by 0.04 × 10²¹ V/m² where it is small.", "The remaining notes are on the crystal's structure and ground state.", "The crystal lies 9 meV per atom above another structure of this formula, one built by analogy with a form of Mg₃RhCd₂, in space group Cmmm."]}, "run_times": {"this_property": ["Our DFT code, r²SCAN single point with electric field gradients (6 atoms, 4,056 k-points): 8 s on 16 vCPUs (AMD EPYC).", "Our DFT code, r²SCAN single point with electric field gradients (6 atoms, 1,960 k-points): 15 s on 4 vCPUs (AMD EPYC).", "Together these used 3.1 vCPU-minutes."]}}